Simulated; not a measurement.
{"formula": "Pd15AlSn4", "space_group": "P4/mmm", "property": "orbital make-up of the electronic states", "method": {"name": "r²SCAN, with Löwdin's projections of the states", "program": "our DFT code", "known_error": "In our tests on 61 crystals, our DFT code and VASP agreed within 0.05 eV on a centre and 1 point on a share nine times in ten, but another choice of orbitals often changes a share by 10 to 60% of itself, and typically moves a centre by 0.1 eV, or by 0.3 for an early metal's d and 0.7 for a metal's p."}, "notes": ["Our DFT code projects the states on free atoms' orbitals, made orthogonal by Löwdin's method, and our own script averages over energy, so counts and shares are approximate.", "A shell's centre is the mean energy of the middle 80% of its filled states, over all its element's atoms, and its marks are the means around their 10% and 90% points. Its count includes its share of the bonds, so a formally empty shell has one too.", "Energies are from the Fermi level, and states are counted down to −12 eV, or −17 for Al 3p, Sn 5s and Sn 5p. A shell may have gaps between its marks, so its centre is a mean and needn't be a level. Weight in a distant band can pull a mark far out, and the centre too.", "Densities of states are of both spins, and are converged to about 5%, except beside narrow peaks and in dips. Those at the Fermi level are averaged over about 0.1 eV, so beside a steep edge they take in its tail.", "The rest of the states lies in shells that aren't named, such as most elements' outer s, or in no orbital, as between the atoms. Most metals' empty p shells aren't projected on, so their neighbours' counts and shares take in part of that weight.", "These states are calculated without spin–orbit coupling, which would split Sn 5p."], "structure": {"cell": {"a": 3.984, "c": 19.809}, "sites": [["Pd", "1a", 0, 0, 0], ["Pd", "2e", 0, 0.5, 0.5], ["Pd", "2g", 0, 0, 0.196], ["Pd", "2g", 0, 0, 0.3986], ["Pd", "4i", 0, 0.5, 0.0937], ["Pd", "4i", 0, 0.5, 0.2971], ["Al", "1c", 0.5, 0.5, 0], ["Sn", "2h", 0.5, 0.5, 0.1947], ["Sn", "2h", 0.5, 0.5, 0.3982]], "relaxed_in": "r²SCAN", "starting_structure": "a calculated one from the Alexandria database"}, "values": {"filled_shells": {"Pd 4d": {"electrons_per_atom": 9.3, "centre_eV": -2.69, "lower_mark_eV": -4.6, "upper_mark_eV": -0.9}, "Al 3p": {"electrons_per_atom": 1.9, "centre_eV": -3.81, "lower_mark_eV": -5.7, "upper_mark_eV": -1.3}, "Sn 5s": {"electrons_per_atom": 1.4, "centre_eV": -7.45, "lower_mark_eV": -9.4, "upper_mark_eV": -0.8}, "Sn 5p": {"electrons_per_atom": 2.4, "centre_eV": -4.18, "lower_mark_eV": -5.8, "upper_mark_eV": -1.4}}, "states_at_the_fermi_level_per_eV_per_atom": 0.49, "mean_states_per_eV_per_atom_in_ranges_from_the_fermi_level": {"−1.5 to 0 eV": 1.19, "−0.3 to 0 eV": 0.75, "0 to 0.3 eV": 0.22, "0 to 1.5 eV": 0.29}, "shares_at_the_fermi_level_percent": {"Pd 4d": 74, "Sn 5p": 8, "Sn 5s": 4, "Al 3p": 2, "the rest": 11}, "states_at_the_fermi_level_per_eV_per_atom_of_its_element": {"Pd 4d": 0.49, "Al 3p": 0.16, "Sn 5s": 0.11, "Sn 5p": 0.21}}, "ground_state": {"method": "r²SCAN", "program": "our DFT code", "energy_above_hull_meV_per_atom": 15, "magnetic_order": "none"}, "notes_on_the_results": {"notes": ["Within 1.5 eV of the Fermi level the density of states, per eV and atom and averaged over about 0.1 eV, is highest (1.92) at −1.25 eV. Within 1.5 eV of the Fermi level it is lowest (0.074) at +0.40 eV."]}, "run_times": {"this_property": ["Our DFT code, r²SCAN single point with density of states (20 atoms, 243 k-points, 1,156-point k-mesh for the density of states): 95 s on 16 vCPUs (Intel Xeon)."]}}